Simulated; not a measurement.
{"formula": "NiSnSbO6", "space_group": "C2/c", "property": "lattice thermal conductivity", "of": {"temperature_K": 300}, "method": {"name": "the phonons' Boltzmann equation with three-phonon, four-phonon and isotope scattering but none by spins, and wave-like tunnelling between branches, on forces from r²SCAN+U", "program": "The DFT code, phono3py 4.13 and FourPhonon 1.3, with our own scripts for the force constants", "known_error": "Our test against measurement left out runs that failed such a check."}, "notes": ["The crystal is taken as perfectly ordered, and any mixing of its elements on one kind of site, as in a solid solution, would usually lower the conductivity, and greatly if their masses differ widely.", "The forces are those of the antiferromagnetic state that was calculated, at 0 K. Heat that the spins carry is left out, and so is their scattering of phonons. That scattering would lower the lattice's part, above all where the spins are disordered. In our test at 300 K, MnF₂, MnO and MnTe, and NiO and Fe₂O₃ with a U, came out at 0.7 to 1.4 times their measured conductivities, but Cr₂O₃ at 3.4 times.", "Wavevectors q are in the reciprocal axes of the conventional cell.", "The values leave out spin–orbit coupling.", "The remaining notes are on the crystal's structure and ground state.", "In our tests on oxides, the gap in r²SCAN with a U missed measured ones by 0.5 eV on average, and was about as often too wide as too narrow.", "r²SCAN+U can choose the wrong magnetic order, or give one to a crystal that really has none."], "caution": "Some of these results are doubtful; see the notes after them.", "values": {"conductivity_W_per_m_K": null}, "structure": {"cell": {"a": 5.377, "b": 9.015, "c": 8.562, "beta": 94.18}, "sites": [["Ni", "4a", 0, 0, 0], ["Sn", "4e", 0, 0.3281, 0.25], ["Sb", "4e", 0, 0.6733, 0.25], ["O", "8f", 0.1322, 0.4945, 0.6176], ["O", "8f", 0.1582, 0.1702, 0.63], ["O", "8f", 0.1736, 0.1641, 0.1313]], "relaxed_in": "r²SCAN+U (U = 2.4 eV on Ni)", "starting_structure": "a calculated one from the Alexandria database"}, "ground_state": {"method": "r²SCAN+U", "program": "dft", "energy_above_hull_meV_per_atom": 207, "magnetic_order": "antiferromagnetic", "kind_of_order_is_decided_in_this_method": false}, "notes_on_the_results": {"notes": ["The conductivity isn't settled, since the fitted force constants miss the cubic forces by 27.6%, where the limit is 25%. That is a failure of the fit, which in a magnet or a metal can come of the electrons changing their state as the atoms move.", "The mesh of phonons is too coarse for it. The solution itself came to 4.49 W/(m K), as a mean over directions. That and the figures below may be far off, and count as no values. The force constants were fitted to the forces in 40 randomly displaced supercells, with Born charges found by perturbation theory with PBEsol+U, on the crystal as relaxed in that, with a U of 6.2 eV on Ni.", "By direction, the solution came to 3.90 W/(m K) along a, 5.35 along b and 4.11 along c, and its principal values are 3.33, 4.78 and 5.35. The lowest lies 39° from a.", "The heat capacity is 2.73 MJ/(m³ K). In displacements as large as classical thermal motion's, the cubic forces are 15% of the harmonic ones. The strongest bonds set that figure, which says little of a loosely held atom. Over all the modes, most of which carry little heat, the phonons' widths are on average 3.0% of their frequencies, and would be 1.5% without four-phonon scattering. Four-phonon collisions make 17% of the scattering of those that carry the heat.", "Half of the heat is carried by phonons below 75 cm⁻¹, and nine tenths below 275, in a spectrum that reaches 698. Half is carried by free paths of over 19 nm, in modes that hold 0.92% of the heat capacity. Half is carried by phonons that are faster than 3.1 km/s, and half by those that live longer than 5.6 ps. These medians follow whichever modes still carry the heat, so more scattering can raise them.", "By frequency, in steps of 50 cm⁻¹ from zero, the shares of the heat are 26, 32, 12, 10, 7, 4 and 3%, with 5% above 350. By branch, counted from the lowest at each wavevector, the first 6 carry 8, 25, 20, 4, 3 and 3%, and the other 48 together 37%.", "These are the 8 modes with the largest shares of the heat on this mesh of 350 wavevectors, each with its number of equivalent wavevectors, its frequency, speed and lifetime, and their joint share: branch 3 at q = (0, 1/5, 0), ×2, 52 cm⁻¹, 6.9 km/s, 32 ps, 6.7%; branch 3 at q = (0, 1/5, 1/5), ×4, 66 cm⁻¹, 6.0 km/s, 14 ps, 4.3%; branch 3 at q = (0, 0, 1/5), ×2, 42 cm⁻¹, 5.3 km/s, 31 ps, 4.3%; branch 2 at q = (1/7, 0, −1/5), ×2, 39 cm⁻¹, 3.4 km/s, 51 ps, 2.8%; branch 2 at q = (0, 1/5, 0), ×2, 26 cm⁻¹, 3.4 km/s, 49 ps, 2.6%; branch 2 at q = (1/7, 0, 0), ×2, 29 cm⁻¹, 3.2 km/s, 37 ps, 2.2%; branch 2 at q = (0, 1/5, 1/5), ×4, 36 cm⁻¹, 3.6 km/s, 19 ps, 2.1%; branch 2 at q = (1/7, 1/5, −1/5), ×4, 45 cm⁻¹, 3.4 km/s, 18 ps, 1.7%. The modes nearest Γ also stand for the longer waves that the mesh misses, so their shares, and those of the lowest frequencies, depend on the mesh. The four-phonon rates are sampled at random, so the lifetime and share of a mode that is scattered mostly that way can be far off.", "It would be 33% higher without four-phonon scattering, 1% higher with one isotope of each element, and the same by relaxation times. Tunnelling between modes gives 9% of it, or 0.39 W/(m K), which is left out of the shares of the heat above. Our own correction for the longest sound waves, which phono3py's mesh samples poorly, gives 13% of the conductivity. In grains of 100 nm, whose walls scatter every phonon, it is 3.35 W/(m K), or 75% as much. That includes 0.39 W/(m K) of tunnelling, which was calculated again with the walls' scattering added to the modes' widths. Of the heat in those grains, tunnelling aside, half is carried below 110 cm⁻¹ and nine tenths below 310, and the lowest three branches carry 39%. With tunnelling, the conductivity within such a grain is 3.09 W/(m K) along a, 3.72 along b and 3.14 along c. Tunnelling isn't calculated again for the mean values without four-phonon scattering and with one isotope of each element, but is held at 0.39 W/(m K).", "By the fitted force constants, the lowest optical mode at Γ is 87 cm⁻¹, moving the atoms mostly along a, with 50% of its kinetic energy on Sn, 30% on Sb and 20% on O; and the lowest mode of the waves that double the cell, at q = (1/2, 1/2, 0), is 51 cm⁻¹, with 54% of its kinetic energy on Ni, 23% on Sn, 12% on O and 10% on Sb. A mode can be low because its atoms are heavy, so these shares needn't show which atom is held most loosely.", "A separate calculation of its harmonic spectrum, by frozen waves, found no imaginary mode at its own wavevectors.", "The remaining notes are on the crystal's structure and ground state.", "The crystal's relaxation began in space group P-31c with 18 atoms in the primitive cell, and didn't keep that symmetry.", "Against the structure on which the magnetic orders were first compared, the lowest one's relaxation strains the crystal by up to 4.7% and shifts atoms by up to 0.16 Å."]}, "run_times": {"this_property": ["Drawing of randomly displaced supercells: 3 s on 4 vCPUs (AMD EPYC).", "r²SCAN+U single point, 44 runs (spin-polarised): from 69 s (108 atoms, 6 k-points) to 14 min (180 atoms, 9 k-points) on 16 vCPUs (Intel Xeon), summing to 2.9 h.", "PBEsol+U single point, 2 runs (36 atoms, 24 k-points, spin-polarised): 46 s each on 4 vCPUs (Intel Xeon).", "PBEsol+U single point, 2 runs (36 atoms, spin-polarised): 31 s (84 k-points) and 42 s (96 k-points) on 16 vCPUs (Intel Xeon).", "PBEsol+U search for the lowest filling of the orbitals (36 atoms, 8 k-points, spin-polarised, light settings): 1.7 min on 4 vCPUs (Intel Xeon).", "PBEsol+U relaxation (36 atoms, 54 k-points, spin-polarised, 7 steps): 52 s on 16 vCPUs (Intel Xeon).", "PBEsol+U single point with band energies, 3 runs (36 atoms, 84 k-points, spin-polarised): from 54 s (bands at 10 k-points) to 73 s (bands at 124 k-points) on 16 vCPUs (Intel Xeon), summing to 3.0 min.", "PBEsol+U DFPT permittivity and Born charges with their ground state (36 atoms, 84 k-points, further k-points of its own for the field's response, spin-polarised): 11 min on 16 vCPUs (Intel Xeon).", "phono3py and FourPhonon, phonon Boltzmann transport with three-phonon scattering and randomly sampled four-phonon processes, after a fit of force constants to given forces (18 atoms, 350 three-phonon q-points): 3.5 min on 16 vCPUs (AMD EPYC).", "Together these used 52 vCPU-hours."]}}